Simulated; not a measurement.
{"formula": "GdCoGa2", "space_group": "Cmmm", "property": "Raman spectrum", "method": {"name": "harmonic modes at Γ, from force constants by displacements in r²SCAN", "program": "The DFT code, with our own scripts for the modes and their symmetries", "known_error": "In our tests on 8 metals, half of 23 measured Raman lines were met within 2.1%, but three were 13 to 15% off."}, "notes": ["The lines' areas aren't calculated.", "The magnetic order has less symmetry than the atoms, and the modes are averaged over its domains, so any splitting that it causes is left out.", "Scattering by magnons is left out.", "The k-points can move a metal's low modes far: in our tests a denser mesh raised one by half in one metal, and made a large imaginary one real in another.", "The remaining notes are on the crystal's structure and ground state.", "r²SCAN puts the magnetic metals Cr, Fe and Co too low in energy beside many of their compounds, so one that has been made can seem unstable, most of all where that element is among its competing phases.", "r²SCAN can give a metal moments that are too large, or that the real one lacks, and can choose the wrong order."], "caution": "Some of these results are doubtful; see the notes after them.", "structure": {"cell": {"a": 4.09, "b": 17.634, "c": 4.046}, "sites": [["Gd", "4i", 0, 0.3558, 0], ["Co", "4j", 0, 0.0731, 0.5], ["Ga", "2a", 0, 0, 0], ["Ga", "2c", 0.5, 0, 0.5], ["Ga", "4j", 0, 0.2085, 0.5]], "relaxed_in": "r²SCAN", "starting_structure": "a calculated one from the Materials Project"}, "values": {"lines_allowed_by_symmetry": 9, "strongest_line_cm-1": null, "strongest_line_percent_of_area": null, "strongest_line_efficiency_1e-9_per_cm_per_sr": null, "total_efficiency_1e-9_per_cm_per_sr": null, "lines": [{"frequency_cm-1": 65, "symmetry": "B3g", "kinetic_energy_and_motion": "Gd 81%, Ga 19%"}, {"frequency_cm-1": 78, "symmetry": "B1g", "kinetic_energy_and_motion": "Gd 97%"}, {"frequency_cm-1": 96, "symmetry": "Ag", "kinetic_energy_and_motion": "Gd 100%"}, {"frequency_cm-1": 131, "symmetry": "B3g", "kinetic_energy_and_motion": "Ga 76%, Gd 17%"}, {"frequency_cm-1": 168, "symmetry": "B1g", "kinetic_energy_and_motion": "Co 97%"}, {"frequency_cm-1": 175, "symmetry": "B3g", "kinetic_energy_and_motion": "Co 93%"}, {"frequency_cm-1": 191, "symmetry": "Ag", "kinetic_energy_and_motion": "Ga 76%, Co 24%"}, {"frequency_cm-1": 227, "symmetry": "B1g", "kinetic_energy_and_motion": "Ga 94%"}, {"frequency_cm-1": 265, "symmetry": "Ag", "kinetic_energy_and_motion": "Co 76%, Ga 24%"}], "optical_modes_by_where_symmetry_allows_them": {"Raman": "3Ag + 3B1g + 3B3g", "infrared": "4B1u + 4B2u + 4B3u"}}, "ground_state": {"method": "r²SCAN", "program": "dft", "energy_above_hull_meV_per_atom": 49, "magnetic_order": "antiferromagnetic"}, "notes_on_the_results": {"notes": ["In r²SCAN the crystal has no gap, so any laser would be in resonance.", "A separate calculation of its harmonic spectrum, by frozen waves, found no imaginary mode at its own wavevectors.", "The remaining notes are on the crystal's structure and ground state.", "In its magnetic order, a distortion strains the crystal by up to 0.2% and shifts atoms by up to 0.01 Å, which is averaged out in the structure that is given."]}, "run_times": {"this_property": ["r²SCAN finite-difference Γ-point phonons with their ground state (16 atoms, 288 k-points, spin-polarised): 2.8 h on 16 vCPUs (Intel Xeon)."]}}